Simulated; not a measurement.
{"formula": "Pr3Ga3Ge2O10S3", "space_group": "P-62c", "property": "relaxed structure and ground state", "method": {"name": "revPBE+D3", "program": "our DFT code", "in_general": "The crystal is relaxed with density functional theory in our DFT code, a plane-wave PAW code, using revPBE+D3, with spin. That is revPBE, a GGA functional, with the D3(BJ) correction for dispersion forces. DFT starts from a learned potential's guess (PET-MAD or PET-OMat) where that lies near the starting structure, and from the starting structure too where the guess goes far. A few collinear magnetic orders are tried wherever a moment survives, and the relaxation keeps the starting symmetry unless such an order lowers it. All this is at 0 K, for perfectly ordered crystals, without zero-point energy, spin–orbit coupling or a Hubbard U.", "caveats": ["Holding 4f in the core can leave false steps in formation energy against La and Lu, which keep it in the valence. We haven't measured them in revPBE+D3. A frozen 4f shell overstates the lanthanides' contraction. In our r²SCAN tests against measured cells, insulators' volumes were typically 2% too large with Pr or Nd and 1 to 2% too small with Dy to Tm, against 0.5% too large with Y, La or Lu.", "Pr's filled 4f level can really lie above the anions' bands, and narrow the gap greatly. Pr₂O₃'s measured optical gap is 3.9 eV (quoted by Boust et al., arXiv:2110.00400), while in our test HSE06 gave 5.3 with that shell frozen.", "The starting structure is from Yan et al., Dalton Transactions, 2025, doi:10.1039/d5dt01100k, with one misprinted coordinate corrected.", "Our PAW files hold the 4f electrons of Pr in the core, as those of a trivalent ion, so its 4f moments and levels are left out unless a method treats that shell by name."]}, "notes": ["Pr is calculated as trivalent, with its 4f electrons held in the core, so their moment and levels are left out. Its PAW file is pslibrary's, regenerated by Quantum ESPRESSO 7.5's atomic code with an added f projector that was set by agreement with VASP."], "structure": {"cell": {"a": 10.123, "c": 7.397}, "sites": [["Pr", "6h", 0.0337, 0.3867, 0.25], ["Ga", "6g", 0.8085, 0, 0], ["Ge", "4f", "1/3", "2/3", 0.0037], ["O", "2c", "1/3", "2/3", 0.25], ["O", "6g", 0.1785, 0, 0], ["O", "12i", 0.159, 0.5024, 0.5393], ["S", "6h", 0.0199, 0.6897, 0.25]], "relaxed_in": "revPBE+D3", "starting_structure": "a measured one, from a paper's table", "before_relaxation": {"space_group": "P-62c", "cell": {"a": 10.092, "c": 7.425}, "sites": [["Pr", "6h", 0.0239, 0.3814, 0.25], ["Ga", "6g", 0.8094, 0, 0], ["Ge", "4f", "1/3", "2/3", 0.0114], ["O", "2c", "1/3", "2/3", 0.25], ["O", "6g", 0.1764, 0, 0], ["O", "12i", 0.16, 0.5033, 0.5342], ["S", "6h", 0.0163, 0.6903, 0.25]]}}, "values": {"volume_Å3_per_atom": 15.63, "density_g_per_cm3": 5.23, "formation_energy_eV_per_atom": -2.106, "band_gap_eV": 3.17, "magnetic_order_without_4f_moments": "none"}, "notes_on_the_results": {"notes": ["Relaxed Pr₃Ga₃Ge₂O₁₀S₃: space group P-62c, 42 atoms in the primitive cell, 15.63 Å³ per atom, 5.23 g/cm³", "Neighbours: Pr has 7 O at 2.36 to 2.94 Å and 2 S at 3.13 and 3.14 Å [1 more S at 3.92 Å]. Ga has 2 O at 1.88 Å (113° apart) and 2 S at 2.27 Å [GaO₂S₂ tetrahedron, angles 105 to 113°]. Ge has 4 O (3 at 1.75 and 1 at 1.82 Å) [GeO₄, with angles of 100 and 117°]. O1 has 2 Ge at 1.82 Å (180° apart) and 3 Pr at 2.94 Å. O2 has 2 Ga at 1.88 Å (127° apart) and 2 Pr at 2.69 Å. O3 has 1 Ge at 1.75 Å and 2 Pr at 2.36 and 2.46 Å. S has 2 Ga at 2.27 Å (109° apart) and 2 Pr at 3.13 and 3.14 Å. The shortest Ga–Ga distance is 3.36 Å, Pr–Ge 3.46 Å, Pr–Ga 3.61 Å, Ge–Ge 3.64 Å and Pr–Pr 3.75 Å.", "Formation energy: −2.106 eV per atom, from double hcp Pr (space group P6_3/mmc), α-Ga (space group Cmce), Ge (space group Fd-3m), O₂ molecules and orthorhombic S₈ (space group Fddd).", "Holding 4f in the core can leave false steps in formation energy against La and Lu, which keep it in the valence. We haven't measured them in revPBE+D3. A frozen 4f shell overstates the lanthanides' contraction. In our r²SCAN tests against measured cells, insulators' volumes were typically 2% too large with Pr or Nd and 1 to 2% too small with Dy to Tm, against 0.5% too large with Y, La or Lu. Pr's filled 4f level can really lie above the anions' bands, and narrow the gap greatly. Pr₂O₃'s measured optical gap is 3.9 eV (quoted by Boust et al., arXiv:2110.00400), while in our test HSE06 gave 5.3 with that shell frozen.", "Magnetism: no moments survive from a start with parallel spins. Pr's 4f moment is left out, since its 4f electrons are held in the core.", "Band gap (revPBE+D3): 3.17 eV. Whether it is direct is left open, since the calculated cell is nearly 2 copies of a smaller one, whose bands it folds together."]}, "run_times": {"this_calculation": ["The learned potential PET-OMat, first guess at the structure, which DFT may not use (42 atoms): 14 s on 4 vCPUs (AMD EPYC).", "Our DFT code, revPBE+D3 single point, 2 runs (42 atoms): 65 s (80 k-points) and 98 s (3×3×3 k-mesh, spin-polarised) on 4 vCPUs (AMD EPYC).", "Our DFT code, revPBE+D3 relaxation (42 atoms, 3×3×3 k-mesh, 8 steps): 2.2 min on 16 vCPUs (Intel Xeon).", "Our DFT code, revPBE+D3 single point with band energies, 2 runs (42 atoms, 3×3×3 k-mesh): 34 s (bands at 24 k-points) and 40 s (bands at 12 k-points) on 16 vCPUs (AMD EPYC).", "s-dftd3, D3 dispersion energies at several volumes (42 atoms): 1 s on 4 vCPUs (AMD EPYC).", "Together these used 68 vCPU-minutes."]}}